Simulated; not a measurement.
{"formula": "K2S2O7", "space_group": "C2/c", "property": "lattice thermal conductivity", "of": {"temperature_K": 600}, "method": {"name": "the phonons' Boltzmann equation with three-phonon, four-phonon and isotope scattering, and wave-like tunnelling between branches, on forces from r²SCAN", "program": "The DFT code, phono3py 4.13 and FourPhonon 1.3, with our own scripts for the force constants", "known_error": "In our tests near 300 K, some in PBEsol, crystals that were too anharmonic for this method or had imaginary modes came out at 0.3 to 4 times the measured value."}, "notes": ["An element's sites are numbered in the order in which the structure lists them.", "Wavevectors q are in the reciprocal axes of the conventional cell.", "The remaining notes are on the crystal's structure and ground state.", "The gap in r²SCAN is typically 20 to 30% too narrow, by our tests."], "caution": "Some of these results are doubtful; see the notes after them.", "values": {"conductivity_W_per_m_K": null}, "structure": {"cell": {"a": 12.314, "b": 7.306, "c": 7.285, "beta": 93.42}, "sites": [["K", "8f", 0.147, 0.148, 0.3564], ["S", "8f", 0.1026, 0.3189, 0.8604], ["O", "4e", 0, 0.5757, 0.25], ["O", "8f", 0.057, 0.2113, 0.0046], ["O", "8f", 0.1523, 0.2054, 0.7246], ["O", "8f", 0.1682, 0.473, 0.9229]], "relaxed_in": "r²SCAN", "starting_structure": "a measured one from the Crystallography Open Database"}, "ground_state": {"method": "r²SCAN", "program": "dft", "energy_above_hull_meV_per_atom": 0, "magnetic_order": "none"}, "notes_on_the_results": {"notes": ["The conductivity isn't settled, since at 600 K the calculated widths of its phonons are on average 39.6% of their frequencies, counting none as over 100%, and we trust this perturbation theory only up to 8%. Without four-phonon scattering, whose calculated rates are unsure once they are so high, the mean width would be 8.8%. The fitted force constants give no imaginary phonon.", "The solution itself came to 1.02 W/(m K), as a mean over directions. That and the figures below may be far off, and count as no values. In our tests, crystals that were too anharmonic mostly came out at 0.4 to 0.9 times their measured conductivities, but CuI at 4 times. The force constants were fitted to the forces in 70 randomly displaced supercells, with Born charges found by perturbation theory with r²SCAN.", "By direction, the solution came to 0.96 W/(m K) along a, 1.06 along b and 1.06 along c, and its principal values are 0.89, 1.06 and 1.12. The lowest lies 31° from the normal to b and c.", "The heat capacity is 2.41 MJ/(m³ K). In displacements as large as classical thermal motion's, the cubic forces are 20% of the harmonic ones. The strongest bonds set that figure, which says little of a loosely held atom. Over all the modes, most of which carry little heat, the phonons' widths are on average 39.6% of their frequencies, and would be 8.8% without four-phonon scattering. Four-phonon collisions make 60% of the scattering of those that carry the heat.", "Half of the heat is carried by phonons below 556 cm⁻¹, and nine tenths below 736, in a spectrum that reaches 1341 and whose widest gap runs from 792 to 1043. Half is carried by free paths of over 1.1 nm, in modes that hold 1.4% of the heat capacity. Half is carried by phonons that are faster than 2.1 km/s, and half by those that live longer than 0.54 ps. These medians follow whichever modes still carry the heat, so more scattering can raise them.", "By frequency, in steps of 100 cm⁻¹ from zero, the shares of the heat are 37, 7, 0, 0, 0, 42, 0 and 11%, with 1% above 800. By branch, counted from the lowest at each wavevector, the first 6 carry 9, 17, 3, 4, 2 and 1%, and the other 60 together 64%.", "These are the 8 modes with the largest shares of the heat on this mesh of 294 wavevectors, each with its number of equivalent wavevectors, its frequency, speed and lifetime, and their joint share: branch 2 at q = (0, 0, 1/7), ×2, 14 cm⁻¹, 2.3 km/s, 6.4 ps, 4.1%; branch 45 at q = (0, 1/7, 1/7), ×4, 557 cm⁻¹, 5.2 km/s, 0.85 ps, 3.3%; branch 2 at q = (0, 1/7, 0), ×2, 15 cm⁻¹, 2.3 km/s, 3.3 ps, 2.0%; branch 4 at q = (1/3, 0, 0), ×2, 39 cm⁻¹, 4.3 km/s, 0.54 ps, 1.8%; branch 2 at q = (0, 1/7, 1/7), ×4, 26 cm⁻¹, 2.7 km/s, 1.1 ps, 1.7%; branch 45 at q = (0, 0, 1/7), ×2, 562 cm⁻¹, 5.9 km/s, 0.64 ps, 1.6%; branch 45 at q = (1/3, 1/7, −1/7), ×4, 556 cm⁻¹, 3.1 km/s, 0.87 ps, 1.2%; branch 48 at q = (1/3, 1/7, 0), ×4, 588 cm⁻¹, 3.4 km/s, 0.71 ps, 1.1%. The modes nearest Γ also stand for the longer waves that the mesh misses, so their shares, and those of the lowest frequencies, depend on the mesh. The four-phonon rates are sampled at random, so the lifetime and share of a mode that is scattered mostly that way can be far off.", "It would be 32% higher without four-phonon scattering, the same with one isotope of each element, and the same by relaxation times, which treat every collision as resisting the flow. Tunnelling between modes gives 89% of it, or 0.91 W/(m K), which is left out of the shares of the heat above. In grains of 100 nm, whose walls scatter every phonon, it is 1.02 W/(m K), or 100% as much. That includes 0.91 W/(m K) of tunnelling, which was calculated again with the walls' scattering added to the modes' widths. Of the heat in those grains, tunnelling aside, half is carried below 556 cm⁻¹ and nine tenths below 736, and the lowest three branches carry 29%. With tunnelling, the conductivity within such a grain is 0.96 W/(m K) along a, 1.06 along b and 1.05 along c. Tunnelling isn't calculated again for the mean values without four-phonon scattering and with one isotope of each element, but is held at 0.91 W/(m K).", "By the fitted force constants, the lowest optical mode at Γ is 39 cm⁻¹, with 47% of its kinetic energy on O (29% on O4 and 12% on O3), 37% on K and 16% on S; and the lowest mode of the waves that double the cell, at the zone-boundary point q = (1, 0, 0), is 26 cm⁻¹, with 47% of its kinetic energy on K, 42% on O (20% on O3 and 18% on O4) and 11% on S. Under 40 cm⁻¹ the fit can be off by tens of cm⁻¹, and can hide a weak instability. A mode can be low because its atoms are heavy, so these shares needn't show which atom is held most loosely.", "At 600 K its phonons are strongly damped. Heat then also shifts their frequencies, which is left out, and can change the value by a third or more. The widths and the four-phonon share may be too high, and the conductivity too low, since the crystal has stiff bonds, with phonons up to 1341 cm⁻¹, and where such bonds swing, as in a molecular ion, this method can overstate four-phonon scattering.", "A separate calculation of its harmonic spectrum, by frozen waves, found no imaginary mode at its own wavevectors."]}, "run_times": {"this_property": ["Drawing of randomly displaced supercells: 2 s on 4 vCPUs (AMD EPYC).", "r²SCAN single point, 74 runs: from 6 s (66 atoms, 4 k-points) to 25 s (110 atoms, 4 k-points) on 16 vCPUs, summing to 15 min.", "r²SCAN DFPT permittivity and Born charges with their ground state (22 atoms, 36 k-points, further k-points of its own for the field's response): 14 s on 16 vCPUs (AMD EPYC).", "phono3py and FourPhonon, phonon Boltzmann transport with three-phonon scattering and randomly sampled four-phonon processes, after a fit of force constants to given forces (22 atoms, 294 three-phonon q-points): 10 min on 16 vCPUs (Intel Xeon).", "Together these used 6.7 vCPU-hours."]}}